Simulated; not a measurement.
{"formula": "CoNiPt2", "space_group": "P4/mmm", "property": "magnetic ground state among collinear orders", "method": {"name": "r²SCAN", "program": "dft", "known_error": "On metals of V to Ni other than oxides and halides in our tests, it told rightly whether a magnet has a net moment or is an antiferromagnet in 82 of 96, made strong magnets' net moments 14% too large on average, and gave moments to 13 of 22 that have no magnetic order. Its competing phases and elements may have used any of our builds. Put on one zero, their energies agreed within 0.13 meV per atom in nine of ten, but about one magnetic run in fifty ended in another state."}, "notes": ["The moments are spins alone, and a site's is that within a sphere whose radius is about 0.4 of its atom's shortest bond.", "The values with spin–orbit coupling rest on a further run, with no atom moved and the spins started along c. All the others leave it out.", "Moments that are too large can reverse the polarisation's sign, as they do in iron.", "In our tests r²SCAN made most magnetic metals' net moments too large, a few by over half. A weak moment can be several times too large, and even a large one may not be real."], "caution": "Some of these results are doubtful; see the notes after them.", "structure": {"cell": {"a": 3.833, "c": 3.624}, "sites": [["Co", "1a", 0, 0, 0], ["Ni", "1c", 0.5, 0.5, 0], ["Pt", "2e", 0, 0.5, 0.5]], "relaxed_in": "r²SCAN", "starting_structure": "a calculated one from the Alexandria database"}, "values": {"magnetic_order": "ferromagnetic", "kind_of_order_is_decided_in_this_method": true, "net_moment_μB_per_formula_unit": 3.81, "magnetisation_T": 0.83, "site_moments_μB": {"Co": 2.22, "Ni": 1.0, "Pt": 0.4}, "spin_polarisation_at_fermi_level_percent": -59, "with_spin_orbit": {"sizes_of_spin_moments_μB": {"Co": 2.21, "Ni": 0.98, "Pt": 0.4}, "net_spin_moment_μB_per_formula_unit": 3.79}, "without_it_on_the_same_k_points": {"sizes_of_spin_moments_μB": {"Co": 2.23, "Ni": 1.0, "Pt": 0.4}, "net_spin_moment_μB_per_formula_unit": 3.83}, "list_of_orders": [{"order": "parallel spins", "energy_meV_per_magnetic_atom": 0}, {"order": "parallel spins with another filling of the orbitals", "energy_meV_per_magnetic_atom": 10.2}, {"order": "spins opposed in half of the Co–Ni pairs at 2.71 Å, none of the Co–Co pairs at 3.62 Å and all of the Ni–Ni pairs at 3.62 Å", "energy_meV_per_magnetic_atom": 39}, {"order": "spins opposed in all of the Co–Ni pairs at 2.71 Å, all of the Co–Co pairs at 3.62 Å and all of the Ni–Ni pairs at 3.62 Å (0.8 μB on Ni)", "energy_meV_per_magnetic_atom": 66}]}, "ground_state": {"method": "r²SCAN", "program": "dft", "energy_above_hull_meV_per_atom": 0}, "notes_on_the_results": {"notes": ["By their coarse meshes of k-points, the list's energies can be several meV off.", "The polarisation is averaged over about 0.1 eV, and is negative since it favours the minority spin.", "This is the lowest state found from 13 collinear starts. The list's distances and energies, per Co or Ni atom, are from rougher runs with fewer k-points, on the structure relaxed from parallel spins. With the two compared states relaxed and with the full k-points, the best other state of short period (spins opposed in half of the Co–Ni pairs at 2.71 Å, none of Co–Co at 3.62 Å and none of Ni–Ni at 3.62 Å) lies 45 meV per Co or Ni atom higher. An order that turns over less often, as with two layers up and two down, or unevenly, as with one spin in four, lies closer to parallel spins, at +39 meV per Co or Ni atom in the rougher runs, but isn't counted as the best other state. The list leaves out further states, from +47 up."]}}